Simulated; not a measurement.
{"property": "XPS core-level shifts at a defect", "host": "wurtzite BeO", "formula": "BeO", "space_group": "P6_3mc", "defect": "a vacancy of Be", "symbol": "v_Be(-2)", "charge": -2, "series": ["Core-level shifts of the host's atoms around native defects in wurtzite BeO"], "method": "Every value is calculated by DFT, and not measured, in the plane-wave PAW program VASP 6.6.1. The cell has 224 sites, on a lattice from r²SCAN in our DFT code, with one mean-value k-point, a cutoff of 410 eV and the PAW files Be_GW and O. The start is the lowest state of this charge in an earlier search of many sites, shapes and spins, in r²SCAN and HSE06. Its relaxation is in the meta-GGA r²SCAN, as a closed shell. That state's bonds, charges and core levels are used to choose at most three atoms, within 5.5 Å of the defect. On that structure, r²SCAN, the screened hybrid HSE06 and the GGA PBEsol give each one's binding energy as the difference of two total energies (ΔSCF), without and with a whole core hole. Its electron leaves the cell, the valence electrons relax, and the atoms and the other core electrons are held. The hole has no spin, and there is no spin–orbit coupling. Such an energy holds a constant of the PAW file, so only its shift is given, from a reference in the same supercell. Our own code aligns each cell with the perfect one by its far atoms' core levels, and takes out the potential of a charged defect's images, as Kumagai and Oba's point charges (Phys. Rev. B 89, 195205) in the crystal's calculated static permittivity. Bader charges are from critic2, with the smooth valence density summed in the whole density's basins, so they can differ from all-electron ones. The warm-ups start from neutral atoms' density, which in a charged cell draws a harmless warning from VASP's mixer (BRMIX).", "definitions": "A positive shift is to a higher binding energy. It's that between two peaks of one sample, with one Fermi level, in the limit of few defects. A defect that moves the Fermi level also moves all the peaks together, which isn't counted. A charged defect's own potential is counted, with no screening by free carriers or by a nearby defect of the other sign. The initial-state part is from the Kohn–Sham core level in the ground state, and the screening part is the rest, which is negative where the electrons screen the hole better than at the reference. The final state is the one that an SCF with a closed shell reached, and there are no satellites, widths or intensities. Few atoms lie beside a dilute defect, so a shift doesn't show that its peak could be seen. A small v is a vacancy.", "lab_check": "This method missed its lab check, whose mark was a mean miss of 25%. On 36 shifts of a host's atom with one or two known bonds changed, r²SCAN's mean miss was 0.63 eV, or 56% of the measured shifts' mean size (59% in HSE06 and 52% in PBEsol). Of the 34 that were measured at 0.3 eV or more, it gave 33 the right sign and 1 almost no shift, but it gave the smaller shift of Si–H in silicon the wrong sign. All are lines of O, C, Si, Ge or As, so no metal's line was checked, and none was measured at a lone defect in a bulk crystal. They are of the same bond at a surface, at an interface or in a film, where its strain, screening and charge differ. Our shift was too large in 13 of the 14 where our defect was charged (mostly O–H), and too small in 15 of the 22 where it was neutral. On 6 shifts between two forms of a guest, mostly in heavily doped or implanted samples, r²SCAN's mean miss was 2.55 eV (89%), with every sign right. Most of that miss is from two shifts in SiO₂ between forms of opposite charge, which it made about 2.5 times too large.", "known_error": "In our tests in r²SCAN, a cell about twice as large moved 35 shifts at 16 charged defects by a mean 0.02 eV (1.5% of their mean size) and at most 0.08, and 12 shifts at 6 neutral ones by a mean 0.04 eV (6%) and at most 0.15, at a deep defect in silicon. A cutoff of 600 eV with harder PAW files for the light elements moved 20 shifts by a mean 0.01 eV (0.7%). Like atoms' core levels in the perfect cells differ by up to 0.04 eV, and mostly by under 0.01, so a shift of under 0.1 eV means little. Searching 61 defects again, with three times the random moves, found a lower state at 7 of their 183 stable charges (4%).", "notes": ["For Be 1s, r²SCAN's initial-state shifts are rough, and so are its screening parts. The whole shifts aren't affected."], "lines": [{"line": "O 1s", "atom": "O1", "which": "the O whose bonds the defect changes most, or one of several such, which is on or near a site of its own, 1.8 Å from the nearest part of the defect", "neighbours_in_r²SCAN": "3 Be at 1.54 to 1.55 Å", "Bader_charge_in_r²SCAN_e": -1.69, "against": "the line of O in the perfect crystal", "shift_eV": {"r²SCAN": -2.77, "HSE06": -2.8, "PBEsol": -2.73}, "agreement_between_methods": "The three methods agree on the sign. They span 0.07 eV, or 3% of their mean size.", "parts_in_r²SCAN_eV": {"initial_state": -2.88, "screening": 0.11}, "alignment_and_images_included_in_r²SCAN_eV": -1.03, "reference_sites_in_r²SCAN": [{"neighbours": "4 Be at 1.64 to 1.65 Å", "Bader_charge_e": -1.72}]}, {"line": "Be 1s", "atom": "Be6", "which": "of the Be at and around the defect, the one with the largest initial-state shift, which is on or near a site of its own, 2.6 Å from the nearest part of the defect", "neighbours_in_r²SCAN": "4 O at 1.55 to 1.69 Å", "Bader_charge_in_r²SCAN_e": 1.72, "against": "the line of Be in the perfect crystal", "shift_eV": {"r²SCAN": -1.59, "HSE06": -1.6, "PBEsol": -1.56}, "agreement_between_methods": "The three methods agree on the sign. They span 0.04 eV, or 3% of their mean size.", "parts_in_r²SCAN_eV": {"screening": 0.0}, "alignment_and_images_included_in_r²SCAN_eV": -1.01, "reference_sites_in_r²SCAN": [{"neighbours": "4 O at 1.64 to 1.65 Å", "Bader_charge_e": 1.72}]}], "structure_in_r²SCAN": {"shape": "A 4-fold site of Be is empty.", "largest_force_eV_per_Å": 0.03, "nearest_and_most_shifted_atoms": {"columns": "atom, x, y and z (Å from the defect's middle), Bader charge (e), and initial-state shift (eV; Be 1s and O 1s) from its own site in the perfect crystal, or for one of the defect's own atoms from its reference", "rows": ["O1 0.000 -1.730 -0.589 -1.69 -2.88", "O2 1.499 0.866 -0.588 -1.69 -2.88", "O3 -1.499 0.865 -0.588 -1.69 -2.88", "O4 0.000 0.000 1.836 -1.69 -2.79", "Be7 0.000 -1.546 -2.123 +1.72 -1.58", "Be8 0.000 -1.511 2.153 +1.72 -1.55", "Be9 1.309 0.756 2.153 +1.72 -1.55", "Be10 -1.309 0.756 2.153 +1.72 -1.55", "Be11 1.309 -2.303 -0.013 +1.72 -1.58", "Be12 2.649 0.019 -0.012 +1.72 -1.58", "Be13 -2.649 0.018 -0.012 +1.72 -1.58", "Be14 -1.309 -2.304 -0.013 +1.72 -1.58", "Be15 -1.340 2.286 -0.013 +1.72 -1.58", "Be16 1.341 2.286 -0.013 +1.72 -1.58"]}, "primitive_cell_Å": ["2.6907 0.0000 0.0000", "-1.3454 2.3303 0.0000", "0.0000 0.0000 4.3706"], "supercell_matrix": [[-3, -5, 1], [-5, -3, -1], [4, 1, -2]], "nearest_image_Å": 12.5}, "run_times": ["r²SCAN relaxation in VASP, with core levels and a triplet's single point (223 atoms): 1,072 s on 16 vCPUs (AMD EPYC).", "r²SCAN relaxation of the perfect cell in VASP, with core levels (224 atoms): 248 s on 16 vCPUs (AMD EPYC).", "r²SCAN single point in VASP, and its Bader charges in critic2, 2 runs (223 to 224 atoms): 232 to 473 s each on 16 vCPUs (AMD EPYC, Intel Xeon).", "r²SCAN single points without a core hole and with each, in VASP, from a semilocal warm-up, 3 runs (223 to 224 atoms): 400 to 695 s each on 16 vCPUs (AMD EPYC).", "HSE06 single point without a core hole, in VASP, from a semilocal warm-up, 2 runs (223 to 224 atoms): 717 to 876 s each on 16 vCPUs (Intel Xeon).", "HSE06 single point with a core hole, in VASP, from a semilocal warm-up, 4 runs (223 to 224 atoms): 675 to 884 s each on 16 vCPUs (AMD EPYC).", "PBEsol single points without a core hole and with each, in VASP, from a semilocal warm-up, 3 runs (223 to 224 atoms): 211 to 388 s each on 16 vCPUs (AMD EPYC).", "PBEsol single point without a core hole, in VASP, from a semilocal warm-up (224 atoms): 63 s on 16 vCPUs (AMD EPYC)."]}